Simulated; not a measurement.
{"formula": "YMgTe2", "space_group": "Amm2", "property": "plasma frequency and Fermi velocity", "method": {"name": "r²SCAN+rVV10", "program": "The DFT code and BoltzTraP2 26.3.1", "known_error": "In our tests on 28 metals, its plasma frequencies missed the measured ones by 13% in the median and were mostly too high, most of all in the magnets Fe and FeSn, at 1.7 and 2.6 times the measured."}, "notes": ["BoltzTraP2 interpolated the bands from 656 irreducible k-points. The sums over the Fermi surface are at 300 K, without spin–orbit coupling. The plasma frequency is Drude's, unscreened. All electrons are taken to have one mean free path λ, which isn't calculated. Correlations that make electrons heavier are left out.", "These are the figures of the magnetic order that is given, and can change much with that order."], "caution": "Some of these results are doubtful; see the notes after them.", "values": {"plasma_frequency_eV": 0.79, "rms_fermi_velocity_1e5_m_per_s": 2.15, "resistivity_times_mean_free_path_1e-16_ohm_m2": 185, "lowest_plasma_frequency_eV": 0.23, "highest_plasma_frequency_eV": 1.01, "resistivity_times_mean_free_path_along_best_axis_1e-16_ohm_m2": 117, "resistivity_times_mean_free_path_along_worst_axis_1e-16_ohm_m2": null}, "structure": {"cell": {"a": 4.199, "b": 4.085, "c": 13.325}, "sites": [["Y", "2a", 0, 0, 0], ["Mg", "2b", 0.5, 0, 0.2087], ["Te", "2a", 0, 0, 0.6789], ["Te", "2b", 0.5, 0, 0.4191]], "relaxed_in": "r²SCAN+rVV10", "starting_structure": "a calculated one from the Alexandria database"}, "ground_state": {"method": "r²SCAN+rVV10", "program": "dft", "energy_above_hull_meV_per_atom": 66, "magnetic_order": "antiferromagnetic"}, "notes_on_the_results": {"notes": ["The plasma frequency is 1.01 eV along b, 0.90 along a and 0.23 along c, with a root mean square of 0.79. On their own k-mesh, these sums have 0.15 states per eV and atom at the Fermi level.", "The resistivity times λ is 117 × 10⁻¹⁶ Ω m² along b, 139 along a and 1900 along c, with a harmonic mean of 185. A product of over 999 isn't given as a value, since it is only rough, and the k-mesh's noise can make it far too low.", "In this method it has few carriers, whose number rests on a slight overlap of the bands, so these figures are only rough.", "The remaining notes are on the crystal's structure and ground state.", "Only some starts reach its moments, and DFT often gives such a metal moments that the real one lacks, so this one's may not be real.", "The ground state's bands, in r²SCAN+rVV10, touch or overlap only slightly, and that functional can close a real gap."]}, "run_times": {"this_property": ["r²SCAN+rVV10 single point with band energies, 5 runs (8 atoms, 960 k-points, spin-polarised): from 71 s (bands at 95 k-points) to 1.9 min (bands at 656 k-points) on 16 vCPUs (AMD EPYC), summing to 7.4 min.", "BoltzTraP2, band interpolation and Boltzmann transport, 3 runs (8 atoms, 6 bands): from 3 s (95 irreducible k-points) to 5 s (656 irreducible k-points) on 4 vCPUs (AMD EPYC), summing to 12 s.", "Together these used 2.0 vCPU-hours."]}}